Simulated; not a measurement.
{"reaction": "[Cr(C₂H₃O₂)(H₂O)₅]²⁺ + C₂H₃O₂⁻ ⇌ [Cr(C₂H₃O₂)₂(H₂O)₄]⁺ + H₂O", "what": "Binding of C₂H₃O₂⁻, to give Cr(III) with 2 × acetate, at a net charge of +1", "ligand": {"name": "acetate", "as_a_neutral_molecule": "C₂H₄O₂", "SMILES_without_its_movable_protons,_and_with_its_donors_numbered": "[O-:1]C(C)=[O:2]"}, "about": "An equilibrium in water at 25 °C and infinite dilution, of the sort that decides what wet etches, cleans and polishes dissolve and keep in solution. A complex here has one central atom, and is given in its lowest form found, with whatever number of bound waters that has. Ions and ligands are crossed to fill series, so many of these species would really precipitate, polymerise or react further, or form too slowly to be seen, and none of that is considered.", "series": ["Binding of C₂H₃O₂⁻, to give M(III) with 2 × acetate, at a net charge of +1", "Binding of L, with a charge of −1, to give Cr(III) with 2 × L, at a net charge of +1", "Binding of C₂H₃O₂⁻, to give Cr(III) with n × acetate, at a net charge of +3 − n"], "method": {"solvent": "There are two models of the water, both inside a continuum. The fuller one gives each solute 12 explicit outer waters, beyond any that are bound to its centre. The other has no outer waters. The continuum has no hydrogen bonds, and hydrates small or highly charged ions too weakly, so without outer waters a reaction that neutralises charge is often too favourable by many powers of ten.", "structures": "The learned potential OrbMol-v2, with a cheap continuum and corrections from DFT, searched the number of bound waters, the donors, the protons' places, the shape and the conformation. The lowest forms were then relaxed in B3LYP-D4 by PySCF, in C-PCM water with SMD's radii, with def2-SVP on H to F, def2-TZVP on heavier atoms (less the main groups' f functions), and diffuse functions on N, chalcogens and halogens. They were ranked by their free energy in ωB97M-V, the main method, less 8 kJ/mol for each bound water, which is our estimate of its gain from outer waters. The lowest was given outer waters, as were any close second and any likely form with one or two more bound waters, which may last only among outer ones. The lowest of those was then taken, by that method and the potential's vibrations, or by DFT's own where those were in doubt. It's used in every method. The model with no outer waters uses the form from which that cluster was begun, which needn't be its own lowest. Except under its clusters, a species is described below as it is with no outer waters.", "outer_waters": "The learned potential searched about 250 arrangements of the outer waters on that form, and B3LYP-D4 relaxed the whole of the likeliest cluster in which the solute keeps its protons and ligands. Its vibrations are from one-sided differences of DFT's forces, less the potential's estimate of their anharmonic error. A solute X has the chemical potential of X(H₂O)₁₂, less that of (H₂O)₁₂ at a twelfth of the liquid's concentration. One minimum so stands for the liquid's many arrangements. Bound waters may come off as it relaxes, which leaves more than 12 outer ones, and those further ones are subtracted at water's own chemical potential. The solute's conformation isn't searched again among the waters, so it may keep an inner hydrogen bond that they would really open. A free ligand, or an ion with only water's ligands, usually has the mean of two or three independent searches. Any CCSD(T) value with outer waters is ωB97M-V's, plus what CCSD(T) changes in the reaction without them, in which each proton is for this counted as H₃O⁺ less H₂O. There is none if a species has another form among the waters.", "free_energies": "All methods share the terms for nuclear motion: a rigid rotor with B3LYP-D4's unscaled harmonic vibrations, from differences of its forces, with Grimme's free-rotor entropy for modes under about 100 cm⁻¹. Small imaginary wavenumbers, which waters' nearly free turns often give, count as real. The terms include the spin's multiplicity and the symmetry number, which for a complex and its clusters is that of its donors on the nearest ideal polyhedron, halved if it's chiral and its ligand isn't. A linear complex has the whole molecule's, if that is larger. Other forms, conformers and orbital degeneracy aren't counted. Solutes are at 1 mol/L, and water is the pure liquid.", "energies": "Final energies are single points by PySCF, in the def2-TZVPD basis with density fitting, in SMD's continuum of water at 25 °C, with SMD18's radii for Br and I and at least 2 Å for each metal. Elements past Kr have def2's scalar-relativistic core potentials, and there is no other relativity, no spin–orbit coupling and no counterpoise correction. The second continuum is C-PCM, with 1.2 times the van der Waals radii (1.32 Å for H, and at least 2.4 Å for metals) and no surface tensions. The values in a vacuum are on the same structures. There most ions with two or more negative charges don't bind their last electrons, which only the basis holds in. Open shells are unrestricted. Several fillings of the centre's open shell were tried where its levels lie close.", "water": "With outer waters, a water molecule's chemical potential is the step from (H₂O)₁₂ to (H₂O)₁₃, by the means of about 16 searches of each. Without them, it's that of one molecule in the continuum, at 55.34 mol/L.", "properties": "Charges, spins and Wiberg's bond orders are of ωB97M-V's orbitals in SMD, in intrinsic atomic orbitals that are built on the free atoms' Hartree–Fock orbitals. The frontier levels are that calculation's too, where the lowest empty one is often a diffuse state, and the dipole is about the centre of mass.", "tests": "Of 464 species that were searched again with twice the starts, 13 came out over 14 kJ/mol lower with outer waters, which is 2.5 powers of ten in a constant, and 13 as much higher. The largest fall was 25 kJ/mol. Of 925 searches of outer waters on ions that had several, 1 ended over 25 kJ/mol above their middle one, or the lower of two. Such a stray is left out, but wouldn't be noticed in a complex with a ligand, which nearly always has only one. In 189 reactions with no outer waters, ωB97M-V/def2-QZVPPD was 2.9 kJ/mol from the main method on average (4.2% of their free energies' mean size). In 189 reactions with no outer waters, ωB97M-V by Psi4 was 0.9 kJ/mol from the main method on average (1.3% of their free energies' mean size).", "runs": "The runs below include those on rival forms, whose warnings needn't apply to the forms that are used."}, "results": [{"model": "with 12 outer waters", "equation": "[Cr(C₂H₃O₂)(H₂O)₅]²⁺ + C₂H₃O₂⁻ ⇌ [Cr(C₂H₃O₂)₂(H₂O)₄]⁺ + H₂O", "known_error": "Against 553 binding constants that were measured, or follow from measured constants, ωB97M-V's values with 12 outer waters were 2.5 powers of ten off on average (50% of their mean size), with a mean error of +1.8. The other methods' average misses were: PBE0-D3(BJ) 3.3, r²SCAN-D4 2.9, CCSD(T) 2.5 (on 131). Between like-charged cases that differ only in the ion or the ligand, the 2741 changes were off by 67% of their measured mean size, and 92% of the 1754 of a power of ten or more had the right sign. Within one oxidation state, the 2708 changes were off by 67% of their measured mean size, and 92% of the 1736 of a power of ten or more had the right sign. The check of ωB97M-V, whose marks were 2 powers of ten, 50% and 85%, was missed. For the 270 with a ligand that we class, like this one, as binding by one donor, the mean error was +0.3, with a standard deviation of 1.9. For the 137 with this case's charges, the mean error was +1.3, with a standard deviation of 2.0. For the 16 with this ion, the mean error was +0.8, with a standard deviation of 3.0. For the 17 with this ligand, the mean error was +0.6, with a standard deviation of 1.3.", "scatter": "Independent searches of one solute's outer waters scatter by about 6 kJ/mol, which here is a standard deviation of about 1.5 in the value.", "log₁₀ K of binding": {"ωB97M-V": 3.5, "PBE0-D3(BJ)": 4.4, "r²SCAN-D4": 3.4}, "agreement": "The 3 methods agree in sign, and span 1.0, or 29% of ωB97M-V's value. They share the structures and the model of the water, whose errors aren't in that spread."}, {"model": "with no outer waters", "equation": "[Cr(C₂H₃O₂)(H₂O)₅]²⁺ + C₂H₃O₂⁻ ⇌ [Cr(C₂H₃O₂)₂(H₂O)₄]⁺ + H₂O", "known_error": "Against 553 binding constants that were measured, or follow from measured constants, ωB97M-V's values with no outer waters were 9.3 powers of ten off on average (185% of their mean size), with a mean error of +9.3. The other methods' average misses were: PBE0-D3(BJ) 10.0, r²SCAN-D4 10.1, LC-ωPBE-D3(BJ) 10.4, CCSD(T) 9.1 (on 188). Between like-charged cases that differ only in the ion or the ligand, the 2741 changes were off by 121% of their measured mean size, and 93% of the 1754 of a power of ten or more had the right sign. Within one oxidation state, the 2708 changes were off by 120% of their measured mean size, and 93% of the 1736 of a power of ten or more had the right sign. The check of ωB97M-V, whose marks were 2 powers of ten, 50% and 85%, was missed. For the 270 with a ligand that we class, like this one, as binding by one donor, the mean error was +6.9, with a standard deviation of 5.1. For the 137 with this case's charges, the mean error was +7.7, with a standard deviation of 4.2. For the 16 with this ion, the mean error was +14.1, with a standard deviation of 9.2. For the 17 with this ligand, the mean error was +5.8, with a standard deviation of 2.4.", "log₁₀ K of binding": {"ωB97M-V": 11.8, "PBE0-D3(BJ)": 12.5, "r²SCAN-D4": 13.1, "LC-ωPBE-D3(BJ)": 11.9}, "agreement": "The 4 methods agree in sign, and span 1.3, or 11% of ωB97M-V's value. They share the structures and the model of the water, whose errors aren't in that spread.", "in_another_continuum": {"ωB97M-V in C-PCM": 19.2}}], "free_energy's_parts_kJ_per_mol": {"ωB97M-V energy in a vacuum": -981.1, "ωB97M-V SMD solvation": 890.8, "B3LYP-D4 nuclear motion, with spin and symmetry": 22.8, "total with no outer waters": -67.5, "ωB97M-V change to the model with outer waters": 47.7, "total with 12 outer waters": -19.8}, "species": [{"species": "[Cr(C₂H₃O₂)(H₂O)₅]²⁺", "spin": "quartet", "spins_tried": ["quartet"], "ωB97M-V_⟨S²⟩": 3.765, "coordination_number": 6, "shape": "octahedral", "opposite_each_other": ["H₂O and H₂O", "H₂O and H₂O", "H₂O and carboxyl O of C₂H₃O₂"], "bonds_to_the_centre": [{"donor": "carboxyl O of C₂H₃O₂", "B3LYP-D4_lengths_Å": [1.92], "ωB97M-V_bond_orders": [0.5]}, {"donor": "H₂O", "B3LYP-D4_lengths_Å": [1.976, 2.013, 2.015, 2.016, 2.035], "ωB97M-V_bond_orders": [0.4, 0.34, 0.34, 0.33, 0.3]}], "ωB97M-V_charges_e": {"Cr": 1.59, "C₂H₃O₂": -0.53, "H₂O, on average": 0.19}, "ωB97M-V_spin_on_the_centre": 2.94, "most_positive_proton": {"on": "O", "ωB97M-V_charge_e": 0.452, "B3LYP-D4_bond_length_Å": 0.974}, "ωB97M-V_levels_eV": {"highest filled": -10.814, "lowest empty": -0.162}, "ωB97M-V_dipole_D": 12.93, "ωB97M-V_SMD_solvation_energy_kJ_per_mol": -943.2, "B3LYP-D4_zero_point_energy_kJ_per_mol": 466.4, "symmetry_number": 4, "searched": {"relaxations by the learned potential": 528, "constitutions ranked by DFT": 31, "forms that DFT began to relax": 9}, "its_clusters_with_outer_waters": [{"hydrogen_bonds_given_to_the_outer_waters": 9, "hydrogen_bonds_taken_from_them": 2, "ωB97M-V_charge_on_them_e": 0.74, "B3LYP-D4_bonds_to_the_centre_Å": {"carboxyl O of C₂H₃O₂": [1.981], "H₂O": [1.989, 1.993, 1.995, 1.999, 2.015]}, "ωB97M-V_chemical_potential_less_that_with_no_outer_waters_kJ_per_mol": -67.9}]}, {"species": "C₂H₃O₂⁻", "spin": "singlet", "ωB97M-V_most_negative_donor's_charge_e": -0.8, "ωB97M-V_levels_eV": {"highest filled": -9.431, "lowest empty": 1.207}, "ωB97M-V_dipole_D": 5.56, "ωB97M-V_SMD_solvation_energy_kJ_per_mol": -301.2, "B3LYP-D4_zero_point_energy_kJ_per_mol": 126.5, "symmetry_number": 1, "searched": {"relaxations by the learned potential": 132, "constitutions ranked by DFT": 1, "forms that DFT began to relax": 1}, "its_clusters_with_outer_waters": [{"hydrogen_bonds_given_to_the_outer_waters": 0, "hydrogen_bonds_taken_from_them": 5, "ωB97M-V_charge_on_them_e": -0.38, "ωB97M-V_chemical_potential_less_that_with_no_outer_waters_kJ_per_mol": -10.3}, {"hydrogen_bonds_given_to_the_outer_waters": 0, "hydrogen_bonds_taken_from_them": 6, "ωB97M-V_charge_on_them_e": -0.39, "ωB97M-V_chemical_potential_less_that_with_no_outer_waters_kJ_per_mol": -15.6}, {"hydrogen_bonds_given_to_the_outer_waters": 0, "hydrogen_bonds_taken_from_them": 5, "ωB97M-V_charge_on_them_e": -0.39, "ωB97M-V_chemical_potential_less_that_with_no_outer_waters_kJ_per_mol": -14.6}]}, {"species": "[Cr(C₂H₃O₂)₂(H₂O)₄]⁺", "spin": "quartet", "spins_tried": ["quartet"], "ωB97M-V_⟨S²⟩": 3.766, "coordination_number": 6, "shape": "octahedral", "opposite_each_other": ["H₂O and H₂O", "H₂O and H₂O", "carboxyl O of C₂H₃O₂ and carboxyl O of C₂H₃O₂"], "bonds_to_the_centre": [{"donor": "carboxyl O of C₂H₃O₂", "B3LYP-D4_lengths_Å": [1.951, 1.952], "ωB97M-V_bond_orders": [0.43, 0.43]}, {"donor": "H₂O", "B3LYP-D4_lengths_Å": [1.995, 1.999, 2.034, 2.041], "ωB97M-V_bond_orders": [0.38, 0.37, 0.32, 0.31]}], "ωB97M-V_charges_e": {"Cr": 1.56, "C₂H₃O₂, on average": -0.57, "H₂O, on average": 0.15}, "ωB97M-V_spin_on_the_centre": 2.93, "most_positive_proton": {"on": "O", "ωB97M-V_charge_e": 0.447, "B3LYP-D4_bond_length_Å": 0.973}, "ωB97M-V_levels_eV": {"highest filled": -10.592, "lowest empty": 0.203}, "ωB97M-V_dipole_D": 9.16, "ωB97M-V_SMD_solvation_energy_kJ_per_mol": -322.8, "B3LYP-D4_zero_point_energy_kJ_per_mol": 533.8, "symmetry_number": 8, "searched": {"relaxations by the learned potential": 220, "constitutions ranked by DFT": 19, "forms that DFT began to relax": 10}, "other_forms": [{"form": "[Cr(C₂H₃O₂)₂(H₂O)₃]⁺", "spin": "quartet", "shape": "octahedral", "donors": {"carboxyl O of C₂H₃O₂": 3, "H₂O": 3}, "free_energy_above_it_with_no_outer_waters_kJ_per_mol": {"ωB97M-V": 8.3, "PBE0-D3(BJ)": 15.5, "r²SCAN-D4": 10.1, "LC-ωPBE-D3(BJ)": 12.6}}], "B3LYP-D4_harmonic_wavenumbers_cm⁻¹": "22 28 33 37 66 68 82 120 136 156 178 187 194 197 200 219 243 246 278 301 353 369 407 432 443 469 482 506 508 548 553 615 617 674 676 704 718 762 776 939 943 1022 1024 1046 1046 1076 1084 1332 1338 1402 1404 1410 1420 1422 1424 1546 1553 1583 1584 1618 1623 2759 2785 3047 3047 3129 3129 3170 3170 3722 3724 3763 3764 3796 3796", "B3LYP-D4_atoms_Å": "Cr 0.000 0.000 0.000; O 1.765 -0.645 -0.522; C 2.154 -1.804 -0.947; C 3.614 -1.910 -1.293; O 1.385 -2.782 -1.065; H 3.864 -1.154 -2.053; H 3.861 -2.912 -1.665; H 4.213 -1.685 -0.397; O -1.689 0.741 0.640; C -2.654 1.335 0.017; C -3.797 1.797 0.879; O -2.655 1.527 -1.219; H -4.582 2.269 0.277; H -4.209 0.936 1.428; H -3.417 2.511 1.627; O 0.427 -0.544 1.920; O 0.869 1.814 0.308; O -0.452 0.449 -1.891; O -0.823 -1.806 -0.241; H 1.329 -0.347 2.227; H -0.176 -0.200 2.601; H 0.294 2.591 0.206; H 1.676 1.996 -0.204; H 0.184 1.024 -2.350; H -1.342 0.948 -1.830; H -1.558 -1.846 -0.876; H -0.061 -2.371 -0.617", "its_clusters_with_outer_waters": [{"hydrogen_bonds_given_to_the_outer_waters": 6, "hydrogen_bonds_taken_from_them": 5, "ωB97M-V_charge_on_them_e": 0.34, "B3LYP-D4_bonds_to_the_centre_Å": {"carboxyl O of C₂H₃O₂": [1.969, 1.984], "H₂O": [1.989, 2.007, 2.009, 2.016]}, "ωB97M-V_chemical_potential_less_that_with_no_outer_waters_kJ_per_mol": -42.7}], "the_first_cluster's_B3LYP-D4_atoms_Å": "Cr 0.000 0.000 0.000; O 1.858 -0.695 0.020; C 2.320 -1.891 -0.140; C 3.816 -2.013 -0.250; O 1.588 -2.903 -0.187; H 4.197 -1.298 -0.993; H 4.108 -3.035 -0.517; H 4.263 -1.747 0.722; O -1.848 0.679 0.027; C -2.608 1.107 -0.907; C -4.017 1.466 -0.528; O -2.227 1.212 -2.106; H -4.626 0.550 -0.612; H -4.068 1.816 0.511; H -4.426 2.216 -1.216; O -0.013 0.269 1.988; O 0.769 1.846 -0.188; O -0.011 -0.141 -2.011; O -0.740 -1.830 0.243; H 0.881 0.314 2.442; H -0.510 1.099 2.248; H 0.147 2.627 -0.063; H 1.264 1.986 -1.036; H 0.009 -1.020 -2.494; H -0.841 0.349 -2.286; H -1.587 -2.077 -0.247; H -0.005 -2.469 0.030; O 1.318 -4.430 -2.449; H 1.507 -4.014 -1.577; H 0.760 -5.197 -2.249; O 0.468 6.212 0.703; H 1.430 6.094 0.746; H 0.231 6.593 1.563; O -0.862 3.866 0.184; H -0.388 4.712 0.365; H -1.346 3.993 -0.669; O 3.680 1.210 0.910; H 3.054 0.602 0.455; H 3.365 2.097 0.680; O 0.009 -2.316 -3.499; H 0.455 -2.105 -4.334; H 0.462 -3.130 -3.151; O -3.729 0.184 -4.165; H -3.245 0.667 -3.457; H -3.413 0.571 -4.996; O -1.391 2.486 2.527; H -1.029 3.031 3.242; H -1.287 3.029 1.710; O -2.778 -2.358 -3.578; H -1.798 -2.344 -3.647; H -3.082 -1.463 -3.860; O -2.096 4.041 -2.285; H -1.470 4.375 -2.945; H -2.150 3.078 -2.450; O 2.014 1.729 -2.574; H 1.381 0.990 -2.690; H 1.775 2.376 -3.255; O 2.361 0.381 3.175; H 2.392 1.013 3.909; H 2.934 0.766 2.467; O -3.018 -2.386 -0.904; H -3.357 -3.256 -0.650; H -2.966 -2.400 -1.901"}], "run_times": ["a search by a learned potential (OrbMol-v2, with a cheap continuum), with single points by B3LYP-D4 in C-PCM water in PySCF, 3 runs (3 to 26 atoms): 18 to 507 s each on 8 vCPUs (AMD EPYC, Intel Xeon).", "relaxation of the likeliest forms by B3LYP-D4 in C-PCM water, in PySCF (23 atoms): 1,215 s on 8 vCPUs (Intel Xeon).", "a search by a learned potential (OrbMol-v2, with a cheap continuum), with single points and forces by B3LYP-D4 in C-PCM water in PySCF, 2 runs (23 to 26 atoms): 525 to 861 s each on 8 vCPUs (AMD EPYC, Intel Xeon).", "relaxation of the likeliest forms by B3LYP-D4 in C-PCM water, in PySCF, 2 runs (3 to 7 atoms): 17 to 29 s each on 4 vCPUs (AMD EPYC).", "vibrations by B3LYP-D4 in C-PCM water, in PySCF, 2 runs (3 to 7 atoms): 5 to 31 s each on 4 vCPUs (AMD EPYC).", "def2-TZVPD single points in PySCF, in four functionals in SMD water, and in ωB97M-V also in C-PCM and a vacuum, 5 runs (3 to 24 atoms): 11 to 1,521 s each on 4 vCPUs (AMD EPYC).", "vibrations by B3LYP-D4 in C-PCM water, in PySCF, 3 runs (23 to 27 atoms): 911 to 1,295 s each on 16 vCPUs (AMD EPYC).", "a search of outer waters by a learned potential (OrbMol-v2, with a cheap continuum), 5 runs (43 to 63 atoms): 577 to 1,499 s each on 32 vCPUs (AMD EPYC).", "relaxation with outer waters by B3LYP-D4 in C-PCM water, in PySCF, 2 runs (59 to 63 atoms): 807 to 1,343 s each on 32 vCPUs (AMD EPYC).", "vibrations with outer waters by B3LYP-D4 in C-PCM water, in PySCF, 12 runs (43 to 63 atoms): 1,061 to 6,256 s each on 32 vCPUs (AMD EPYC, Intel Xeon).", "def2-TZVPD single points in PySCF, in three functionals in SMD water, 2 runs (59 to 63 atoms): 1,400 to 1,428 s each on 32 vCPUs (AMD EPYC, Intel Xeon).", "relaxation with outer waters by B3LYP-D4 in C-PCM water, in PySCF, 3 runs (43 atoms): 378 to 845 s each on 16 vCPUs (AMD EPYC).", "def2-TZVPD single points in PySCF, in three functionals in SMD water, 3 runs (43 atoms): 897 to 1,159 s each on 8 vCPUs (AMD EPYC).", "a search by a learned potential (OrbMol-v2, with a cheap continuum), with single points and forces by B3LYP-D4 in C-PCM water in PySCF (30 atoms): 679 s on 16 vCPUs (AMD EPYC).", "relaxation of the likeliest forms by B3LYP-D4 in C-PCM water, in PySCF (27 atoms): 1,323 s on 16 vCPUs (Intel Xeon).", "def2-TZVPD single points in PySCF, in four functionals in SMD water, and in ωB97M-V also in C-PCM and a vacuum, 3 runs (27 atoms): 945 to 1,024 s each on 8 vCPUs (AMD EPYC)."]}